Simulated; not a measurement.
{"formula": "MgZnTe2", "space_group": "R3m", "property": "Pockels effect", "method": {"name": "r²SCAN perturbation theory for χ⁽²⁾, the Raman tensors and the Born charges, and r²SCAN+rVV10 finite displacements for the vibrations at Γ, in a clamped cell at 0 K and at low optical frequency", "program": "The DFT code, with our own scripts for combining those by Veithen, Gonze and Ghosez's formula", "known_error": "In our tests on ten bulk crystals with gaps over 1.5 eV in r²SCAN, a main entry was typically 16% from the measured one and 0.6 to 1.3 times it, but three or four times off against films of AlN and GaN, and other entries were rougher."}, "notes": ["r is in Voigt's notation, with x along a and z along c. Symmetry gives the entries that aren't listed, and all change sign in the inverted crystal.", "Each largest value is over all polarisations of the light and directions of the field. The field's sense, which isn't given, is the one that makes r positive, and its parts' signs follow that.", "A field E changes the refractive index n by −n³rE/2.", "The values leave out spin–orbit coupling.", "The remaining notes are on the crystal's structure and ground state.", "The gap in r²SCAN+rVV10 is typically 20 to 30% too narrow, by our tests.", "With spin–orbit coupling a gap in r²SCAN+rVV10 is usually too narrow, so it needn't be nearer the real one than the gap without."], "caution": "The crystal's structure or ground state is in some doubt; see the notes after the results.", "values": {"largest_r_pm_per_V": 3.44, "largest_n3r_pm_per_V": 55.6, "largest_n3r_over_the_permittivity_along_the_field_pm_per_V": 6.21, "of_the_largest_r": {"light_polarised": "at θ = 73° from z and φ = −30° from x", "field": "at θ = 68° from z and φ = −30° from x", "electrons_part_pm_per_V": 3.46, "ions_part_pm_per_V": -0.02, "clamped_permittivity_along_the_field": 8.97, "vibrations_that_give_most": [{"frequency_cm-1": 260, "part_pm_per_V": -0.16, "kinetic_energy": "84% on Mg and 16% on Te"}, {"frequency_cm-1": 175, "part_pm_per_V": 0.09, "kinetic_energy": "73% on Zn and 27% on Te"}, {"frequency_cm-1": 40, "part_pm_per_V": 0.06, "kinetic_energy": "74% on Te and 17% on Zn"}]}, "r_pm_per_V": {"r33": -2.84, "r22": 2.57, "r13": 1.7, "r51": 1.49}, "electrons_parts_pm_per_V": {"r33": -2.78, "r22": 2.6, "r13": 1.52, "r51": 1.58}, "ions_parts_pm_per_V": {"r33": -0.06, "r22": -0.03, "r13": 0.18, "r51": -0.09}, "refractive_indices_for_light_polarised": {"across c": 2.533, "along c": 2.48}}, "structure": {"cell": {"a": 4.413, "c": 21.85}, "sites": [["Mg", "3a", 0, 0, 0], ["Zn", "3a", 0, 0, 0.4994], ["Te", "3a", 0, 0, 0.1277], ["Te", "3a", 0, 0, 0.6202]], "relaxed_in": "r²SCAN+rVV10", "starting_structure": "a calculated one from the Alexandria database"}, "ground_state": {"method": "r²SCAN+rVV10", "program": "dft", "energy_above_hull_meV_per_atom": 24, "magnetic_order": "none"}, "notes_on_the_results": {"notes": ["The electrons' response keeps r²SCAN's own gap, which is about 1.9 eV on its k-mesh, though a mesh can miss the band edges. The cell is clamped, as above its acoustic resonances, so the part that a piezoelectric strain adds is left out.", "The product n³r is largest for about the same light and field as r.", "The ratio of n³r to the clamped permittivity along the field is largest for about the same light and field as r.", "The remaining notes are on the crystal's structure and ground state.", "Another structure of this formula, one from Alexandria in space group I-42d, lies 9 meV per atom below the crystal."]}, "run_times": {"this_property": ["r²SCAN DFPT Raman tensors and χ⁽²⁾ with their ground state (4 atoms, 5×5×5 k-mesh, 11×11×11 k-mesh for the density and further k-points of its own for the field's response): 2.0 min on 16 vCPUs (AMD EPYC).", "r²SCAN+rVV10 finite-difference Γ-point phonons with their ground state (4 atoms, 108 k-points): 39 s on 4 vCPUs (AMD EPYC).", "r²SCAN DFPT permittivity and Born charges with their ground state (4 atoms, 108 k-points, 500-point k-mesh for the density and further k-points of its own for the field's response): 87 s on 4 vCPUs (AMD EPYC).", "Together these used 40 vCPU-minutes."]}}